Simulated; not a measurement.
{"series": "N, at the vacancy that O71 leaves in a stack of amorphous HfO₂ on amorphous SiO₂, and in stacks of the same bonding, by the share of Zr among Hf and Zr", "what_changes": "the share of Zr among Hf and Zr", "about": "These values are gathered from the members' own records, and the series may have further members that aren't given here. A pair of members is compared in the methods that have both. The methods disagree on it if two put it in opposite orders, each by more than any stated margin, and it's otherwise too close to tell if one is within that margin. Signs are counted likewise. A percentage is null where the mean size is within the margin. Agreement between methods doesn't show that they're right.", "quantities": [{"quantity": "the binding energy against the free atoms or radicals, in eV, with the Fermi level at mid-gap in the material that each member names", "methods_and_checks": [{"for": ["0%: a vacancy of O, with amorphous HfO₂"], "about": "Plane-wave PAW DFT, with waves that fade out about a cutoff of 510 eV and end at 561, the one k-point (¼, ¼, ¼) and 0.01 eV of Gaussian smearing. The meta-GGA r²SCAN and the screened hybrid HSE06 each relaxed all the atoms, at a fixed lattice. The learned potential PET-MAD proposed the forms. Each defect is in its lowest held charge, and a group such as OH is whole unless a note says otherwise. A layer's band edges are calculated apart, in the same functional on a k-mesh, and lined up by the potential at its inner atoms. They are the bulk material's, and lack a thin layer's confinement, though a monolayer's are those of the lone sheet. A crystal's have r²SCAN's shift from spin–orbit coupling, which nothing else has, and a glass's lie in the tails of its bands. Against 10 measured activation energies of H₂'s reaction with dangling bonds and of the H's loss, with zero-point terms, HSE06 was 0.35 eV off on average (16% of their size). That missed our marks, but beat predicting no change between like cases. The others' mean misses were: HISS 0.36 eV (17%), r²SCAN 0.39 eV (18%). At the Si and Ge of a channel, its barriers counted from H₂ in the gas were on average 0.33 eV too low (21%), and its energies to free an H atom 0.48 eV too high (18%). Some of the measured barriers count from H₂ dissolved in the oxide, which could move that first error by 0.1 eV (6%) either way. Those are all in Si, SiGe, SiC or SiO₂, and no other material's, passivant's or step's energy was checked. r²SCAN's anharmonic X–H stretches were on average 2.6% from 12 measured ones, some of them on free surfaces. That failed our check, as it did no better between like cases than predicting no change. Against 10 measured levels of dangling bonds at Si and SiC under SiO₂, HSE06 was 0.58 eV off on average (28% of the gap). That failed our check, as it did no better between like cases than predicting no change. On Si its +1/0 levels were on average 0.31 eV too low (28%), and its 0/−1 levels 0.13 eV too high (12%). On SiC those of a C adatom over a second-layer C, which may not be the measured centre, were 2.01 eV too high (62%). Against 46 measured levels of main-group defects in bulk crystals, placed in the middle of such stacks' channels, HSE06 gave a value for 43, and was 0.13 eV off on average (7% of the gap). That missed our marks, but beat predicting no change between like cases. Against 24 measured levels of transition metals placed likewise, HSE06 was 0.18 eV off on average (13% of the gap). That passed our check. Against 9 measured levels in insulators, which are less surely assigned, HSE06 gave a value for 7, and was 0.54 eV off on average (8% of the insulator's calculated gap), mostly too low. That missed our marks, but beat predicting no change between like cases. Against 36 measured valence offsets at insulators, HSE06 was 0.73 eV off on average (36% of their size), mostly too low. That missed our marks, but beat predicting no change between like cases. HSE06's isotropic hyperfine couplings were a median of 22% from 9 measured ones. That missed our marks, but beat predicting no change between like cases. For amorphous HfO₂ on amorphous SiO₂, the HSE06 barrier for holes from amorphous HfO₂ into amorphous SiO₂, as a mean over its interfaces, is 0.37 eV (36%) under the median of 2 laboratories' measurements."}, {"for": ["100%: a vacancy of O, with amorphous ZrO₂"], "about": "Plane-wave PAW DFT, with waves that fade out about a cutoff of 510 eV and end at 561, the one k-point (¼, ¼, ¼) and 0.01 eV of Gaussian smearing. The meta-GGA r²SCAN and the screened hybrid HSE06 each relaxed all the atoms, at a fixed lattice. The learned potential PET-MAD proposed the forms. Each defect is in its lowest held charge, and a group such as OH is whole unless a note says otherwise. A layer's band edges are calculated apart, in the same functional on a k-mesh, and lined up by the potential at its inner atoms. They are the bulk material's, and lack a thin layer's confinement, though a monolayer's are those of the lone sheet. A crystal's have r²SCAN's shift from spin–orbit coupling, which nothing else has, and a glass's lie in the tails of its bands. Against 10 measured activation energies of H₂'s reaction with dangling bonds and of the H's loss, with zero-point terms, HSE06 was 0.35 eV off on average (16% of their size). That missed our marks, but beat predicting no change between like cases. The others' mean misses were: HISS 0.36 eV (17%), r²SCAN 0.39 eV (18%). At the Si and Ge of a channel, its barriers counted from H₂ in the gas were on average 0.33 eV too low (21%), and its energies to free an H atom 0.48 eV too high (18%). Some of the measured barriers count from H₂ dissolved in the oxide, which could move that first error by 0.1 eV (6%) either way. Those are all in Si, SiGe, SiC or SiO₂, and no other material's, passivant's or step's energy was checked. r²SCAN's anharmonic X–H stretches were on average 2.6% from 12 measured ones, some of them on free surfaces. That failed our check, as it did no better between like cases than predicting no change. Against 10 measured levels of dangling bonds at Si and SiC under SiO₂, HSE06 was 0.58 eV off on average (28% of the gap). That failed our check, as it did no better between like cases than predicting no change. On Si its +1/0 levels were on average 0.31 eV too low (28%), and its 0/−1 levels 0.13 eV too high (12%). On SiC those of a C adatom over a second-layer C, which may not be the measured centre, were 2.01 eV too high (62%). Against 46 measured levels of main-group defects in bulk crystals, placed in the middle of such stacks' channels, HSE06 gave a value for 43, and was 0.13 eV off on average (7% of the gap). That missed our marks, but beat predicting no change between like cases. Against 24 measured levels of transition metals placed likewise, HSE06 was 0.18 eV off on average (13% of the gap). That passed our check. Against 9 measured levels in insulators, which are less surely assigned, HSE06 gave a value for 7, and was 0.54 eV off on average (8% of the insulator's calculated gap), mostly too low. That missed our marks, but beat predicting no change between like cases. Against 36 measured valence offsets at insulators, HSE06 was 0.73 eV off on average (36% of their size), mostly too low. That missed our marks, but beat predicting no change between like cases. HSE06's isotropic hyperfine couplings were a median of 22% from 9 measured ones. That missed our marks, but beat predicting no change between like cases."}], "members": [{"member": "0%: a vacancy of O, with amorphous HfO₂", "note": "At mid-gap HSE06 has the charge +2 when bare, and −1 with the passivant. Bare: In charge +2 the atoms ended in different forms in HSE06 and r²SCAN, so part of their difference is one of structure. With the passivant: In HSE06 these atoms have left their sites in the clean stack, by up to 2.1 Å: in charge +5 and +4, N226. The energies and levels of such a charge include that rearrangement. With the passivant: In HSE06 the far atoms' potential fits the model of charge +5 poorly, so its correction is less sure. ", "HSE06": 5.29, "HISS": 4.77, "r²SCAN": 6.14}, {"member": "100%: a vacancy of O, with amorphous ZrO₂", "note": "At mid-gap HSE06 has the charge +2 when bare, and −1 with the passivant. In HSE06's charge +5 the passivant has left the vacancy's neighbours, and bonds only to O207 and O164. That charge's energies and levels are those of the open vacancy with the passivant beside it. In HSE06's charge +3 and +2 the passivated vacancy has moved or spread, by the test that the bare one has. Such a charge's energies and levels include that rearrangement. With the passivant: In HSE06 these atoms have left their sites in the clean stack, by up to 4.2 Å: in charge +5, O207 and O209; in charge +4 and +3, N226, O207 and O209; in charge +2, N226 and O209. The energies and levels of such a charge include that rearrangement. With the passivant: In HSE06's charge +5 and +4 the stack has rebonded well beyond the defect, and an atom over 5 Å away has moved by over 1 Å. Its energy and levels include that rearrangement. With the passivant: In HSE06 the far atoms' potential fits the model of charge +5 poorly, so its correction is less sure.", "HSE06": 4.14, "HISS": 3.66, "r²SCAN": 4.99}], "agreement": {"margin": 0.05, "all methods": {"on_each_member's_sign": {"agree": 2, "disagree": 0}, "on_each_pair's_order": {"agree": 1, "disagree": 0}}, "HISS against HSE06": {"on_each_member's_sign": {"agree": 2, "disagree": 0}, "on_each_pair's_order": {"agree": 1, "disagree": 0}, "mean_difference": -0.5, "mean_absolute_difference_as_percent_of_the_mean_size": 10.6, "mean_absolute_difference_in_changes_between_members_as_percent_of_their_mean_size": 3.5}, "r²SCAN against HSE06": {"on_each_member's_sign": {"agree": 2, "disagree": 0}, "on_each_pair's_order": {"agree": 1, "disagree": 0}, "mean_difference": 0.85, "mean_absolute_difference_as_percent_of_the_mean_size": 18.0, "mean_absolute_difference_in_changes_between_members_as_percent_of_their_mean_size": 0.0}}}, {"quantity": "the energy that passivation takes up, in eV, with atoms exchanged with their elements and the Fermi level at mid-gap in the material that each member names", "methods_and_checks": [{"for": ["0%: a vacancy of O, with amorphous HfO₂"], "about": "Plane-wave PAW DFT, with waves that fade out about a cutoff of 510 eV and end at 561, the one k-point (¼, ¼, ¼) and 0.01 eV of Gaussian smearing. The meta-GGA r²SCAN and the screened hybrid HSE06 each relaxed all the atoms, at a fixed lattice. The learned potential PET-MAD proposed the forms. Each defect is in its lowest held charge, and a group such as OH is whole unless a note says otherwise. A layer's band edges are calculated apart, in the same functional on a k-mesh, and lined up by the potential at its inner atoms. They are the bulk material's, and lack a thin layer's confinement, though a monolayer's are those of the lone sheet. A crystal's have r²SCAN's shift from spin–orbit coupling, which nothing else has, and a glass's lie in the tails of its bands. Against 10 measured activation energies of H₂'s reaction with dangling bonds and of the H's loss, with zero-point terms, HSE06 was 0.35 eV off on average (16% of their size). That missed our marks, but beat predicting no change between like cases. The others' mean misses were: HISS 0.36 eV (17%), r²SCAN 0.39 eV (18%). At the Si and Ge of a channel, its barriers counted from H₂ in the gas were on average 0.33 eV too low (21%), and its energies to free an H atom 0.48 eV too high (18%). Some of the measured barriers count from H₂ dissolved in the oxide, which could move that first error by 0.1 eV (6%) either way. Those are all in Si, SiGe, SiC or SiO₂, and no other material's, passivant's or step's energy was checked. r²SCAN's anharmonic X–H stretches were on average 2.6% from 12 measured ones, some of them on free surfaces. That failed our check, as it did no better between like cases than predicting no change. Against 10 measured levels of dangling bonds at Si and SiC under SiO₂, HSE06 was 0.58 eV off on average (28% of the gap). That failed our check, as it did no better between like cases than predicting no change. On Si its +1/0 levels were on average 0.31 eV too low (28%), and its 0/−1 levels 0.13 eV too high (12%). On SiC those of a C adatom over a second-layer C, which may not be the measured centre, were 2.01 eV too high (62%). Against 46 measured levels of main-group defects in bulk crystals, placed in the middle of such stacks' channels, HSE06 gave a value for 43, and was 0.13 eV off on average (7% of the gap). That missed our marks, but beat predicting no change between like cases. Against 24 measured levels of transition metals placed likewise, HSE06 was 0.18 eV off on average (13% of the gap). That passed our check. Against 9 measured levels in insulators, which are less surely assigned, HSE06 gave a value for 7, and was 0.54 eV off on average (8% of the insulator's calculated gap), mostly too low. That missed our marks, but beat predicting no change between like cases. Against 36 measured valence offsets at insulators, HSE06 was 0.73 eV off on average (36% of their size), mostly too low. That missed our marks, but beat predicting no change between like cases. HSE06's isotropic hyperfine couplings were a median of 22% from 9 measured ones. That missed our marks, but beat predicting no change between like cases. For amorphous HfO₂ on amorphous SiO₂, the HSE06 barrier for holes from amorphous HfO₂ into amorphous SiO₂, as a mean over its interfaces, is 0.37 eV (36%) under the median of 2 laboratories' measurements."}, {"for": ["100%: a vacancy of O, with amorphous ZrO₂"], "about": "Plane-wave PAW DFT, with waves that fade out about a cutoff of 510 eV and end at 561, the one k-point (¼, ¼, ¼) and 0.01 eV of Gaussian smearing. The meta-GGA r²SCAN and the screened hybrid HSE06 each relaxed all the atoms, at a fixed lattice. The learned potential PET-MAD proposed the forms. Each defect is in its lowest held charge, and a group such as OH is whole unless a note says otherwise. A layer's band edges are calculated apart, in the same functional on a k-mesh, and lined up by the potential at its inner atoms. They are the bulk material's, and lack a thin layer's confinement, though a monolayer's are those of the lone sheet. A crystal's have r²SCAN's shift from spin–orbit coupling, which nothing else has, and a glass's lie in the tails of its bands. Against 10 measured activation energies of H₂'s reaction with dangling bonds and of the H's loss, with zero-point terms, HSE06 was 0.35 eV off on average (16% of their size). That missed our marks, but beat predicting no change between like cases. The others' mean misses were: HISS 0.36 eV (17%), r²SCAN 0.39 eV (18%). At the Si and Ge of a channel, its barriers counted from H₂ in the gas were on average 0.33 eV too low (21%), and its energies to free an H atom 0.48 eV too high (18%). Some of the measured barriers count from H₂ dissolved in the oxide, which could move that first error by 0.1 eV (6%) either way. Those are all in Si, SiGe, SiC or SiO₂, and no other material's, passivant's or step's energy was checked. r²SCAN's anharmonic X–H stretches were on average 2.6% from 12 measured ones, some of them on free surfaces. That failed our check, as it did no better between like cases than predicting no change. Against 10 measured levels of dangling bonds at Si and SiC under SiO₂, HSE06 was 0.58 eV off on average (28% of the gap). That failed our check, as it did no better between like cases than predicting no change. On Si its +1/0 levels were on average 0.31 eV too low (28%), and its 0/−1 levels 0.13 eV too high (12%). On SiC those of a C adatom over a second-layer C, which may not be the measured centre, were 2.01 eV too high (62%). Against 46 measured levels of main-group defects in bulk crystals, placed in the middle of such stacks' channels, HSE06 gave a value for 43, and was 0.13 eV off on average (7% of the gap). That missed our marks, but beat predicting no change between like cases. Against 24 measured levels of transition metals placed likewise, HSE06 was 0.18 eV off on average (13% of the gap). That passed our check. Against 9 measured levels in insulators, which are less surely assigned, HSE06 gave a value for 7, and was 0.54 eV off on average (8% of the insulator's calculated gap), mostly too low. That missed our marks, but beat predicting no change between like cases. Against 36 measured valence offsets at insulators, HSE06 was 0.73 eV off on average (36% of their size), mostly too low. That missed our marks, but beat predicting no change between like cases. HSE06's isotropic hyperfine couplings were a median of 22% from 9 measured ones. That missed our marks, but beat predicting no change between like cases."}], "members": [{"member": "0%: a vacancy of O, with amorphous HfO₂", "note": "At mid-gap HSE06 has the charge +2 when bare, and −1 with the passivant. Bare: In charge +2 the atoms ended in different forms in HSE06 and r²SCAN, so part of their difference is one of structure. With the passivant: In HSE06 these atoms have left their sites in the clean stack, by up to 2.1 Å: in charge +5 and +4, N226. The energies and levels of such a charge include that rearrangement. With the passivant: In HSE06 the far atoms' potential fits the model of charge +5 poorly, so its correction is less sure. ", "HISS": -0.09, "r²SCAN": -1.35}, {"member": "100%: a vacancy of O, with amorphous ZrO₂", "note": "At mid-gap HSE06 has the charge +2 when bare, and −1 with the passivant. In HSE06's charge +5 the passivant has left the vacancy's neighbours, and bonds only to O207 and O164. That charge's energies and levels are those of the open vacancy with the passivant beside it. In HSE06's charge +3 and +2 the passivated vacancy has moved or spread, by the test that the bare one has. Such a charge's energies and levels include that rearrangement. With the passivant: In HSE06 these atoms have left their sites in the clean stack, by up to 4.2 Å: in charge +5, O207 and O209; in charge +4 and +3, N226, O207 and O209; in charge +2, N226 and O209. The energies and levels of such a charge include that rearrangement. With the passivant: In HSE06's charge +5 and +4 the stack has rebonded well beyond the defect, and an atom over 5 Å away has moved by over 1 Å. Its energy and levels include that rearrangement. With the passivant: In HSE06 the far atoms' potential fits the model of charge +5 poorly, so its correction is less sure.", "HSE06": 0.77, "HISS": 1.03, "r²SCAN": -0.2}]}, {"quantity": "the level +5/+4 with the passivant, in eV over the valence edge of the material that each member names", "methods_and_checks": [{"for": ["0%: a vacancy of O, with amorphous HfO₂"], "about": "Plane-wave PAW DFT, with waves that fade out about a cutoff of 510 eV and end at 561, the one k-point (¼, ¼, ¼) and 0.01 eV of Gaussian smearing. The meta-GGA r²SCAN and the screened hybrid HSE06 each relaxed all the atoms, at a fixed lattice. The learned potential PET-MAD proposed the forms. Each defect is in its lowest held charge, and a group such as OH is whole unless a note says otherwise. A layer's band edges are calculated apart, in the same functional on a k-mesh, and lined up by the potential at its inner atoms. They are the bulk material's, and lack a thin layer's confinement, though a monolayer's are those of the lone sheet. A crystal's have r²SCAN's shift from spin–orbit coupling, which nothing else has, and a glass's lie in the tails of its bands. Against 10 measured activation energies of H₂'s reaction with dangling bonds and of the H's loss, with zero-point terms, HSE06 was 0.35 eV off on average (16% of their size). That missed our marks, but beat predicting no change between like cases. The others' mean misses were: HISS 0.36 eV (17%), r²SCAN 0.39 eV (18%). At the Si and Ge of a channel, its barriers counted from H₂ in the gas were on average 0.33 eV too low (21%), and its energies to free an H atom 0.48 eV too high (18%). Some of the measured barriers count from H₂ dissolved in the oxide, which could move that first error by 0.1 eV (6%) either way. Those are all in Si, SiGe, SiC or SiO₂, and no other material's, passivant's or step's energy was checked. r²SCAN's anharmonic X–H stretches were on average 2.6% from 12 measured ones, some of them on free surfaces. That failed our check, as it did no better between like cases than predicting no change. Against 10 measured levels of dangling bonds at Si and SiC under SiO₂, HSE06 was 0.58 eV off on average (28% of the gap). That failed our check, as it did no better between like cases than predicting no change. On Si its +1/0 levels were on average 0.31 eV too low (28%), and its 0/−1 levels 0.13 eV too high (12%). On SiC those of a C adatom over a second-layer C, which may not be the measured centre, were 2.01 eV too high (62%). Against 46 measured levels of main-group defects in bulk crystals, placed in the middle of such stacks' channels, HSE06 gave a value for 43, and was 0.13 eV off on average (7% of the gap). That missed our marks, but beat predicting no change between like cases. Against 24 measured levels of transition metals placed likewise, HSE06 was 0.18 eV off on average (13% of the gap). That passed our check. Against 9 measured levels in insulators, which are less surely assigned, HSE06 gave a value for 7, and was 0.54 eV off on average (8% of the insulator's calculated gap), mostly too low. That missed our marks, but beat predicting no change between like cases. Against 36 measured valence offsets at insulators, HSE06 was 0.73 eV off on average (36% of their size), mostly too low. That missed our marks, but beat predicting no change between like cases. HSE06's isotropic hyperfine couplings were a median of 22% from 9 measured ones. That missed our marks, but beat predicting no change between like cases. For amorphous HfO₂ on amorphous SiO₂, the HSE06 barrier for holes from amorphous HfO₂ into amorphous SiO₂, as a mean over its interfaces, is 0.37 eV (36%) under the median of 2 laboratories' measurements."}, {"for": ["100%: a vacancy of O, with amorphous ZrO₂"], "about": "Plane-wave PAW DFT, with waves that fade out about a cutoff of 510 eV and end at 561, the one k-point (¼, ¼, ¼) and 0.01 eV of Gaussian smearing. The meta-GGA r²SCAN and the screened hybrid HSE06 each relaxed all the atoms, at a fixed lattice. The learned potential PET-MAD proposed the forms. Each defect is in its lowest held charge, and a group such as OH is whole unless a note says otherwise. A layer's band edges are calculated apart, in the same functional on a k-mesh, and lined up by the potential at its inner atoms. They are the bulk material's, and lack a thin layer's confinement, though a monolayer's are those of the lone sheet. A crystal's have r²SCAN's shift from spin–orbit coupling, which nothing else has, and a glass's lie in the tails of its bands. Against 10 measured activation energies of H₂'s reaction with dangling bonds and of the H's loss, with zero-point terms, HSE06 was 0.35 eV off on average (16% of their size). That missed our marks, but beat predicting no change between like cases. The others' mean misses were: HISS 0.36 eV (17%), r²SCAN 0.39 eV (18%). At the Si and Ge of a channel, its barriers counted from H₂ in the gas were on average 0.33 eV too low (21%), and its energies to free an H atom 0.48 eV too high (18%). Some of the measured barriers count from H₂ dissolved in the oxide, which could move that first error by 0.1 eV (6%) either way. Those are all in Si, SiGe, SiC or SiO₂, and no other material's, passivant's or step's energy was checked. r²SCAN's anharmonic X–H stretches were on average 2.6% from 12 measured ones, some of them on free surfaces. That failed our check, as it did no better between like cases than predicting no change. Against 10 measured levels of dangling bonds at Si and SiC under SiO₂, HSE06 was 0.58 eV off on average (28% of the gap). That failed our check, as it did no better between like cases than predicting no change. On Si its +1/0 levels were on average 0.31 eV too low (28%), and its 0/−1 levels 0.13 eV too high (12%). On SiC those of a C adatom over a second-layer C, which may not be the measured centre, were 2.01 eV too high (62%). Against 46 measured levels of main-group defects in bulk crystals, placed in the middle of such stacks' channels, HSE06 gave a value for 43, and was 0.13 eV off on average (7% of the gap). That missed our marks, but beat predicting no change between like cases. Against 24 measured levels of transition metals placed likewise, HSE06 was 0.18 eV off on average (13% of the gap). That passed our check. Against 9 measured levels in insulators, which are less surely assigned, HSE06 gave a value for 7, and was 0.54 eV off on average (8% of the insulator's calculated gap), mostly too low. That missed our marks, but beat predicting no change between like cases. Against 36 measured valence offsets at insulators, HSE06 was 0.73 eV off on average (36% of their size), mostly too low. That missed our marks, but beat predicting no change between like cases. HSE06's isotropic hyperfine couplings were a median of 22% from 9 measured ones. That missed our marks, but beat predicting no change between like cases."}], "members": [{"member": "0%: a vacancy of O, with amorphous HfO₂", "note": "In HSE06 these two charges are never the lowest together. Bare: In charge +2 the atoms ended in different forms in HSE06 and r²SCAN, so part of their difference is one of structure. With the passivant: In HSE06 these atoms have left their sites in the clean stack, by up to 2.1 Å: in charge +5 and +4, N226. The energies and levels of such a charge include that rearrangement. With the passivant: In HSE06 the far atoms' potential fits the model of charge +5 poorly, so its correction is less sure. ", "HSE06": 0.52, "HISS": 0.93, "TASK": 0.01}, {"member": "100%: a vacancy of O, with amorphous ZrO₂", "note": "In HSE06 these two charges are never the lowest together. In HSE06's charge +5 the passivant has left the vacancy's neighbours, and bonds only to O207 and O164. That charge's energies and levels are those of the open vacancy with the passivant beside it. In HSE06's charge +3 and +2 the passivated vacancy has moved or spread, by the test that the bare one has. Such a charge's energies and levels include that rearrangement. With the passivant: In HSE06 these atoms have left their sites in the clean stack, by up to 4.2 Å: in charge +5, O207 and O209; in charge +4 and +3, N226, O207 and O209; in charge +2, N226 and O209. The energies and levels of such a charge include that rearrangement. With the passivant: In HSE06's charge +5 and +4 the stack has rebonded well beyond the defect, and an atom over 5 Å away has moved by over 1 Å. Its energy and levels include that rearrangement. With the passivant: In HSE06 the far atoms' potential fits the model of charge +5 poorly, so its correction is less sure.", "HSE06": 1.59, "HISS": 1.89, "TASK": 1.23}], "agreement": {"margin": 0.05, "HISS against HSE06": {"on_each_member's_sign": {"agree": 2, "disagree": 0}, "on_each_pair's_order": {"agree": 1, "disagree": 0}, "mean_difference": 0.355, "mean_absolute_difference_as_percent_of_the_mean_size": 33.6, "mean_absolute_difference_in_changes_between_members_as_percent_of_their_mean_size": 10.3}, "TASK against HSE06": {"on_each_member's_sign": {"agree": 1, "disagree": 0, "too_close_to_tell": 1}, "on_each_pair's_order": {"agree": 1, "disagree": 0}, "mean_difference": -0.435, "mean_absolute_difference_as_percent_of_the_mean_size": 41.2, "mean_absolute_difference_in_changes_between_members_as_percent_of_their_mean_size": 14.0}}}, {"quantity": "the level +4/+3 with the passivant, in eV over the valence edge of the material that each member names", "methods_and_checks": [{"for": ["0%: a vacancy of O, with amorphous HfO₂"], "about": "Plane-wave PAW DFT, with waves that fade out about a cutoff of 510 eV and end at 561, the one k-point (¼, ¼, ¼) and 0.01 eV of Gaussian smearing. The meta-GGA r²SCAN and the screened hybrid HSE06 each relaxed all the atoms, at a fixed lattice. The learned potential PET-MAD proposed the forms. Each defect is in its lowest held charge, and a group such as OH is whole unless a note says otherwise. A layer's band edges are calculated apart, in the same functional on a k-mesh, and lined up by the potential at its inner atoms. They are the bulk material's, and lack a thin layer's confinement, though a monolayer's are those of the lone sheet. A crystal's have r²SCAN's shift from spin–orbit coupling, which nothing else has, and a glass's lie in the tails of its bands. Against 10 measured activation energies of H₂'s reaction with dangling bonds and of the H's loss, with zero-point terms, HSE06 was 0.35 eV off on average (16% of their size). That missed our marks, but beat predicting no change between like cases. The others' mean misses were: HISS 0.36 eV (17%), r²SCAN 0.39 eV (18%). At the Si and Ge of a channel, its barriers counted from H₂ in the gas were on average 0.33 eV too low (21%), and its energies to free an H atom 0.48 eV too high (18%). Some of the measured barriers count from H₂ dissolved in the oxide, which could move that first error by 0.1 eV (6%) either way. Those are all in Si, SiGe, SiC or SiO₂, and no other material's, passivant's or step's energy was checked. r²SCAN's anharmonic X–H stretches were on average 2.6% from 12 measured ones, some of them on free surfaces. That failed our check, as it did no better between like cases than predicting no change. Against 10 measured levels of dangling bonds at Si and SiC under SiO₂, HSE06 was 0.58 eV off on average (28% of the gap). That failed our check, as it did no better between like cases than predicting no change. On Si its +1/0 levels were on average 0.31 eV too low (28%), and its 0/−1 levels 0.13 eV too high (12%). On SiC those of a C adatom over a second-layer C, which may not be the measured centre, were 2.01 eV too high (62%). Against 46 measured levels of main-group defects in bulk crystals, placed in the middle of such stacks' channels, HSE06 gave a value for 43, and was 0.13 eV off on average (7% of the gap). That missed our marks, but beat predicting no change between like cases. Against 24 measured levels of transition metals placed likewise, HSE06 was 0.18 eV off on average (13% of the gap). That passed our check. Against 9 measured levels in insulators, which are less surely assigned, HSE06 gave a value for 7, and was 0.54 eV off on average (8% of the insulator's calculated gap), mostly too low. That missed our marks, but beat predicting no change between like cases. Against 36 measured valence offsets at insulators, HSE06 was 0.73 eV off on average (36% of their size), mostly too low. That missed our marks, but beat predicting no change between like cases. HSE06's isotropic hyperfine couplings were a median of 22% from 9 measured ones. That missed our marks, but beat predicting no change between like cases. For amorphous HfO₂ on amorphous SiO₂, the HSE06 barrier for holes from amorphous HfO₂ into amorphous SiO₂, as a mean over its interfaces, is 0.37 eV (36%) under the median of 2 laboratories' measurements."}, {"for": ["100%: a vacancy of O, with amorphous ZrO₂"], "about": "Plane-wave PAW DFT, with waves that fade out about a cutoff of 510 eV and end at 561, the one k-point (¼, ¼, ¼) and 0.01 eV of Gaussian smearing. The meta-GGA r²SCAN and the screened hybrid HSE06 each relaxed all the atoms, at a fixed lattice. The learned potential PET-MAD proposed the forms. Each defect is in its lowest held charge, and a group such as OH is whole unless a note says otherwise. A layer's band edges are calculated apart, in the same functional on a k-mesh, and lined up by the potential at its inner atoms. They are the bulk material's, and lack a thin layer's confinement, though a monolayer's are those of the lone sheet. A crystal's have r²SCAN's shift from spin–orbit coupling, which nothing else has, and a glass's lie in the tails of its bands. Against 10 measured activation energies of H₂'s reaction with dangling bonds and of the H's loss, with zero-point terms, HSE06 was 0.35 eV off on average (16% of their size). That missed our marks, but beat predicting no change between like cases. The others' mean misses were: HISS 0.36 eV (17%), r²SCAN 0.39 eV (18%). At the Si and Ge of a channel, its barriers counted from H₂ in the gas were on average 0.33 eV too low (21%), and its energies to free an H atom 0.48 eV too high (18%). Some of the measured barriers count from H₂ dissolved in the oxide, which could move that first error by 0.1 eV (6%) either way. Those are all in Si, SiGe, SiC or SiO₂, and no other material's, passivant's or step's energy was checked. r²SCAN's anharmonic X–H stretches were on average 2.6% from 12 measured ones, some of them on free surfaces. That failed our check, as it did no better between like cases than predicting no change. Against 10 measured levels of dangling bonds at Si and SiC under SiO₂, HSE06 was 0.58 eV off on average (28% of the gap). That failed our check, as it did no better between like cases than predicting no change. On Si its +1/0 levels were on average 0.31 eV too low (28%), and its 0/−1 levels 0.13 eV too high (12%). On SiC those of a C adatom over a second-layer C, which may not be the measured centre, were 2.01 eV too high (62%). Against 46 measured levels of main-group defects in bulk crystals, placed in the middle of such stacks' channels, HSE06 gave a value for 43, and was 0.13 eV off on average (7% of the gap). That missed our marks, but beat predicting no change between like cases. Against 24 measured levels of transition metals placed likewise, HSE06 was 0.18 eV off on average (13% of the gap). That passed our check. Against 9 measured levels in insulators, which are less surely assigned, HSE06 gave a value for 7, and was 0.54 eV off on average (8% of the insulator's calculated gap), mostly too low. That missed our marks, but beat predicting no change between like cases. Against 36 measured valence offsets at insulators, HSE06 was 0.73 eV off on average (36% of their size), mostly too low. That missed our marks, but beat predicting no change between like cases. HSE06's isotropic hyperfine couplings were a median of 22% from 9 measured ones. That missed our marks, but beat predicting no change between like cases."}], "members": [{"member": "0%: a vacancy of O, with amorphous HfO₂", "note": "In HSE06 these two charges are never the lowest together. Bare: In charge +2 the atoms ended in different forms in HSE06 and r²SCAN, so part of their difference is one of structure. With the passivant: In HSE06 these atoms have left their sites in the clean stack, by up to 2.1 Å: in charge +5 and +4, N226. The energies and levels of such a charge include that rearrangement. With the passivant: In HSE06 the far atoms' potential fits the model of charge +5 poorly, so its correction is less sure. ", "HSE06": 0.9, "HISS": 1.64, "TASK": -0.58}, {"member": "100%: a vacancy of O, with amorphous ZrO₂", "note": "In HSE06 these two charges are never the lowest together. In HSE06's charge +5 the passivant has left the vacancy's neighbours, and bonds only to O207 and O164. That charge's energies and levels are those of the open vacancy with the passivant beside it. In HSE06's charge +3 and +2 the passivated vacancy has moved or spread, by the test that the bare one has. Such a charge's energies and levels include that rearrangement. With the passivant: In HSE06 these atoms have left their sites in the clean stack, by up to 4.2 Å: in charge +5, O207 and O209; in charge +4 and +3, N226, O207 and O209; in charge +2, N226 and O209. The energies and levels of such a charge include that rearrangement. With the passivant: In HSE06's charge +5 and +4 the stack has rebonded well beyond the defect, and an atom over 5 Å away has moved by over 1 Å. Its energy and levels include that rearrangement. With the passivant: In HSE06 the far atoms' potential fits the model of charge +5 poorly, so its correction is less sure.", "HSE06": 0.05, "HISS": 0.39, "TASK": -0.69}], "agreement": {"margin": 0.05, "HISS against HSE06": {"on_each_member's_sign": {"agree": 1, "disagree": 0, "too_close_to_tell": 1}, "on_each_pair's_order": {"agree": 1, "disagree": 0}, "mean_difference": 0.54, "mean_absolute_difference_as_percent_of_the_mean_size": 113.7, "mean_absolute_difference_in_changes_between_members_as_percent_of_their_mean_size": 47.1}, "TASK against HSE06": {"on_each_member's_sign": {"agree": 0, "disagree": 1, "too_close_to_tell": 1}, "on_each_pair's_order": {"agree": 1, "disagree": 0}, "mean_difference": -1.11, "mean_absolute_difference_as_percent_of_the_mean_size": 233.7, "mean_absolute_difference_in_changes_between_members_as_percent_of_their_mean_size": 87.1}}}, {"quantity": "the level +3/+2 with the passivant, in eV over the valence edge of the material that each member names", "methods_and_checks": [{"for": ["0%: a vacancy of O, with amorphous HfO₂"], "about": "Plane-wave PAW DFT, with waves that fade out about a cutoff of 510 eV and end at 561, the one k-point (¼, ¼, ¼) and 0.01 eV of Gaussian smearing. The meta-GGA r²SCAN and the screened hybrid HSE06 each relaxed all the atoms, at a fixed lattice. The learned potential PET-MAD proposed the forms. Each defect is in its lowest held charge, and a group such as OH is whole unless a note says otherwise. A layer's band edges are calculated apart, in the same functional on a k-mesh, and lined up by the potential at its inner atoms. They are the bulk material's, and lack a thin layer's confinement, though a monolayer's are those of the lone sheet. A crystal's have r²SCAN's shift from spin–orbit coupling, which nothing else has, and a glass's lie in the tails of its bands. Against 10 measured activation energies of H₂'s reaction with dangling bonds and of the H's loss, with zero-point terms, HSE06 was 0.35 eV off on average (16% of their size). That missed our marks, but beat predicting no change between like cases. The others' mean misses were: HISS 0.36 eV (17%), r²SCAN 0.39 eV (18%). At the Si and Ge of a channel, its barriers counted from H₂ in the gas were on average 0.33 eV too low (21%), and its energies to free an H atom 0.48 eV too high (18%). Some of the measured barriers count from H₂ dissolved in the oxide, which could move that first error by 0.1 eV (6%) either way. Those are all in Si, SiGe, SiC or SiO₂, and no other material's, passivant's or step's energy was checked. r²SCAN's anharmonic X–H stretches were on average 2.6% from 12 measured ones, some of them on free surfaces. That failed our check, as it did no better between like cases than predicting no change. Against 10 measured levels of dangling bonds at Si and SiC under SiO₂, HSE06 was 0.58 eV off on average (28% of the gap). That failed our check, as it did no better between like cases than predicting no change. On Si its +1/0 levels were on average 0.31 eV too low (28%), and its 0/−1 levels 0.13 eV too high (12%). On SiC those of a C adatom over a second-layer C, which may not be the measured centre, were 2.01 eV too high (62%). Against 46 measured levels of main-group defects in bulk crystals, placed in the middle of such stacks' channels, HSE06 gave a value for 43, and was 0.13 eV off on average (7% of the gap). That missed our marks, but beat predicting no change between like cases. Against 24 measured levels of transition metals placed likewise, HSE06 was 0.18 eV off on average (13% of the gap). That passed our check. Against 9 measured levels in insulators, which are less surely assigned, HSE06 gave a value for 7, and was 0.54 eV off on average (8% of the insulator's calculated gap), mostly too low. That missed our marks, but beat predicting no change between like cases. Against 36 measured valence offsets at insulators, HSE06 was 0.73 eV off on average (36% of their size), mostly too low. That missed our marks, but beat predicting no change between like cases. HSE06's isotropic hyperfine couplings were a median of 22% from 9 measured ones. That missed our marks, but beat predicting no change between like cases. For amorphous HfO₂ on amorphous SiO₂, the HSE06 barrier for holes from amorphous HfO₂ into amorphous SiO₂, as a mean over its interfaces, is 0.37 eV (36%) under the median of 2 laboratories' measurements."}, {"for": ["100%: a vacancy of O, with amorphous ZrO₂"], "about": "Plane-wave PAW DFT, with waves that fade out about a cutoff of 510 eV and end at 561, the one k-point (¼, ¼, ¼) and 0.01 eV of Gaussian smearing. The meta-GGA r²SCAN and the screened hybrid HSE06 each relaxed all the atoms, at a fixed lattice. The learned potential PET-MAD proposed the forms. Each defect is in its lowest held charge, and a group such as OH is whole unless a note says otherwise. A layer's band edges are calculated apart, in the same functional on a k-mesh, and lined up by the potential at its inner atoms. They are the bulk material's, and lack a thin layer's confinement, though a monolayer's are those of the lone sheet. A crystal's have r²SCAN's shift from spin–orbit coupling, which nothing else has, and a glass's lie in the tails of its bands. Against 10 measured activation energies of H₂'s reaction with dangling bonds and of the H's loss, with zero-point terms, HSE06 was 0.35 eV off on average (16% of their size). That missed our marks, but beat predicting no change between like cases. The others' mean misses were: HISS 0.36 eV (17%), r²SCAN 0.39 eV (18%). At the Si and Ge of a channel, its barriers counted from H₂ in the gas were on average 0.33 eV too low (21%), and its energies to free an H atom 0.48 eV too high (18%). Some of the measured barriers count from H₂ dissolved in the oxide, which could move that first error by 0.1 eV (6%) either way. Those are all in Si, SiGe, SiC or SiO₂, and no other material's, passivant's or step's energy was checked. r²SCAN's anharmonic X–H stretches were on average 2.6% from 12 measured ones, some of them on free surfaces. That failed our check, as it did no better between like cases than predicting no change. Against 10 measured levels of dangling bonds at Si and SiC under SiO₂, HSE06 was 0.58 eV off on average (28% of the gap). That failed our check, as it did no better between like cases than predicting no change. On Si its +1/0 levels were on average 0.31 eV too low (28%), and its 0/−1 levels 0.13 eV too high (12%). On SiC those of a C adatom over a second-layer C, which may not be the measured centre, were 2.01 eV too high (62%). Against 46 measured levels of main-group defects in bulk crystals, placed in the middle of such stacks' channels, HSE06 gave a value for 43, and was 0.13 eV off on average (7% of the gap). That missed our marks, but beat predicting no change between like cases. Against 24 measured levels of transition metals placed likewise, HSE06 was 0.18 eV off on average (13% of the gap). That passed our check. Against 9 measured levels in insulators, which are less surely assigned, HSE06 gave a value for 7, and was 0.54 eV off on average (8% of the insulator's calculated gap), mostly too low. That missed our marks, but beat predicting no change between like cases. Against 36 measured valence offsets at insulators, HSE06 was 0.73 eV off on average (36% of their size), mostly too low. That missed our marks, but beat predicting no change between like cases. HSE06's isotropic hyperfine couplings were a median of 22% from 9 measured ones. That missed our marks, but beat predicting no change between like cases."}], "members": [{"member": "0%: a vacancy of O, with amorphous HfO₂", "note": "In HSE06 these two charges are never the lowest together. Bare: In charge +2 the atoms ended in different forms in HSE06 and r²SCAN, so part of their difference is one of structure. With the passivant: In HSE06 these atoms have left their sites in the clean stack, by up to 2.1 Å: in charge +5 and +4, N226. The energies and levels of such a charge include that rearrangement. With the passivant: In HSE06 the far atoms' potential fits the model of charge +5 poorly, so its correction is less sure. ", "HSE06": -0.37, "HISS": -0.16, "TASK": -0.91}, {"member": "100%: a vacancy of O, with amorphous ZrO₂", "note": "In HSE06 these two charges are never the lowest together. In HSE06's charge +5 the passivant has left the vacancy's neighbours, and bonds only to O207 and O164. That charge's energies and levels are those of the open vacancy with the passivant beside it. In HSE06's charge +3 and +2 the passivated vacancy has moved or spread, by the test that the bare one has. Such a charge's energies and levels include that rearrangement. With the passivant: In HSE06 these atoms have left their sites in the clean stack, by up to 4.2 Å: in charge +5, O207 and O209; in charge +4 and +3, N226, O207 and O209; in charge +2, N226 and O209. The energies and levels of such a charge include that rearrangement. With the passivant: In HSE06's charge +5 and +4 the stack has rebonded well beyond the defect, and an atom over 5 Å away has moved by over 1 Å. Its energy and levels include that rearrangement. With the passivant: In HSE06 the far atoms' potential fits the model of charge +5 poorly, so its correction is less sure.", "HSE06": 1.68, "HISS": 1.98, "TASK": 1.06}], "agreement": {"margin": 0.05, "HISS against HSE06": {"on_each_member's_sign": {"agree": 2, "disagree": 0}, "on_each_pair's_order": {"agree": 1, "disagree": 0}, "mean_difference": 0.255, "mean_absolute_difference_as_percent_of_the_mean_size": 24.9, "mean_absolute_difference_in_changes_between_members_as_percent_of_their_mean_size": 4.4}, "TASK against HSE06": {"on_each_member's_sign": {"agree": 2, "disagree": 0}, "on_each_pair's_order": {"agree": 1, "disagree": 0}, "mean_difference": -0.58, "mean_absolute_difference_as_percent_of_the_mean_size": 56.6, "mean_absolute_difference_in_changes_between_members_as_percent_of_their_mean_size": 3.9}}}, {"quantity": "the level +2/+1 with the passivant, in eV over the valence edge of the material that each member names", "methods_and_checks": [{"for": ["0%: a vacancy of O, with amorphous HfO₂"], "about": "Plane-wave PAW DFT, with waves that fade out about a cutoff of 510 eV and end at 561, the one k-point (¼, ¼, ¼) and 0.01 eV of Gaussian smearing. The meta-GGA r²SCAN and the screened hybrid HSE06 each relaxed all the atoms, at a fixed lattice. The learned potential PET-MAD proposed the forms. Each defect is in its lowest held charge, and a group such as OH is whole unless a note says otherwise. A layer's band edges are calculated apart, in the same functional on a k-mesh, and lined up by the potential at its inner atoms. They are the bulk material's, and lack a thin layer's confinement, though a monolayer's are those of the lone sheet. A crystal's have r²SCAN's shift from spin–orbit coupling, which nothing else has, and a glass's lie in the tails of its bands. Against 10 measured activation energies of H₂'s reaction with dangling bonds and of the H's loss, with zero-point terms, HSE06 was 0.35 eV off on average (16% of their size). That missed our marks, but beat predicting no change between like cases. The others' mean misses were: HISS 0.36 eV (17%), r²SCAN 0.39 eV (18%). At the Si and Ge of a channel, its barriers counted from H₂ in the gas were on average 0.33 eV too low (21%), and its energies to free an H atom 0.48 eV too high (18%). Some of the measured barriers count from H₂ dissolved in the oxide, which could move that first error by 0.1 eV (6%) either way. Those are all in Si, SiGe, SiC or SiO₂, and no other material's, passivant's or step's energy was checked. r²SCAN's anharmonic X–H stretches were on average 2.6% from 12 measured ones, some of them on free surfaces. That failed our check, as it did no better between like cases than predicting no change. Against 10 measured levels of dangling bonds at Si and SiC under SiO₂, HSE06 was 0.58 eV off on average (28% of the gap). That failed our check, as it did no better between like cases than predicting no change. On Si its +1/0 levels were on average 0.31 eV too low (28%), and its 0/−1 levels 0.13 eV too high (12%). On SiC those of a C adatom over a second-layer C, which may not be the measured centre, were 2.01 eV too high (62%). Against 46 measured levels of main-group defects in bulk crystals, placed in the middle of such stacks' channels, HSE06 gave a value for 43, and was 0.13 eV off on average (7% of the gap). That missed our marks, but beat predicting no change between like cases. Against 24 measured levels of transition metals placed likewise, HSE06 was 0.18 eV off on average (13% of the gap). That passed our check. Against 9 measured levels in insulators, which are less surely assigned, HSE06 gave a value for 7, and was 0.54 eV off on average (8% of the insulator's calculated gap), mostly too low. That missed our marks, but beat predicting no change between like cases. Against 36 measured valence offsets at insulators, HSE06 was 0.73 eV off on average (36% of their size), mostly too low. That missed our marks, but beat predicting no change between like cases. HSE06's isotropic hyperfine couplings were a median of 22% from 9 measured ones. That missed our marks, but beat predicting no change between like cases. For amorphous HfO₂ on amorphous SiO₂, the HSE06 barrier for holes from amorphous HfO₂ into amorphous SiO₂, as a mean over its interfaces, is 0.37 eV (36%) under the median of 2 laboratories' measurements."}, {"for": ["100%: a vacancy of O, with amorphous ZrO₂"], "about": "Plane-wave PAW DFT, with waves that fade out about a cutoff of 510 eV and end at 561, the one k-point (¼, ¼, ¼) and 0.01 eV of Gaussian smearing. The meta-GGA r²SCAN and the screened hybrid HSE06 each relaxed all the atoms, at a fixed lattice. The learned potential PET-MAD proposed the forms. Each defect is in its lowest held charge, and a group such as OH is whole unless a note says otherwise. A layer's band edges are calculated apart, in the same functional on a k-mesh, and lined up by the potential at its inner atoms. They are the bulk material's, and lack a thin layer's confinement, though a monolayer's are those of the lone sheet. A crystal's have r²SCAN's shift from spin–orbit coupling, which nothing else has, and a glass's lie in the tails of its bands. Against 10 measured activation energies of H₂'s reaction with dangling bonds and of the H's loss, with zero-point terms, HSE06 was 0.35 eV off on average (16% of their size). That missed our marks, but beat predicting no change between like cases. The others' mean misses were: HISS 0.36 eV (17%), r²SCAN 0.39 eV (18%). At the Si and Ge of a channel, its barriers counted from H₂ in the gas were on average 0.33 eV too low (21%), and its energies to free an H atom 0.48 eV too high (18%). Some of the measured barriers count from H₂ dissolved in the oxide, which could move that first error by 0.1 eV (6%) either way. Those are all in Si, SiGe, SiC or SiO₂, and no other material's, passivant's or step's energy was checked. r²SCAN's anharmonic X–H stretches were on average 2.6% from 12 measured ones, some of them on free surfaces. That failed our check, as it did no better between like cases than predicting no change. Against 10 measured levels of dangling bonds at Si and SiC under SiO₂, HSE06 was 0.58 eV off on average (28% of the gap). That failed our check, as it did no better between like cases than predicting no change. On Si its +1/0 levels were on average 0.31 eV too low (28%), and its 0/−1 levels 0.13 eV too high (12%). On SiC those of a C adatom over a second-layer C, which may not be the measured centre, were 2.01 eV too high (62%). Against 46 measured levels of main-group defects in bulk crystals, placed in the middle of such stacks' channels, HSE06 gave a value for 43, and was 0.13 eV off on average (7% of the gap). That missed our marks, but beat predicting no change between like cases. Against 24 measured levels of transition metals placed likewise, HSE06 was 0.18 eV off on average (13% of the gap). That passed our check. Against 9 measured levels in insulators, which are less surely assigned, HSE06 gave a value for 7, and was 0.54 eV off on average (8% of the insulator's calculated gap), mostly too low. That missed our marks, but beat predicting no change between like cases. Against 36 measured valence offsets at insulators, HSE06 was 0.73 eV off on average (36% of their size), mostly too low. That missed our marks, but beat predicting no change between like cases. HSE06's isotropic hyperfine couplings were a median of 22% from 9 measured ones. That missed our marks, but beat predicting no change between like cases."}], "members": [{"member": "0%: a vacancy of O, with amorphous HfO₂", "note": "Bare: In charge +2 the atoms ended in different forms in HSE06 and r²SCAN, so part of their difference is one of structure. With the passivant: In HSE06 these atoms have left their sites in the clean stack, by up to 2.1 Å: in charge +5 and +4, N226. The energies and levels of such a charge include that rearrangement. With the passivant: In HSE06 the far atoms' potential fits the model of charge +5 poorly, so its correction is less sure. ", "HSE06": 0.93, "HISS": 1.44, "TASK": 0.24, "r²SCAN": 0.15}, {"member": "100%: a vacancy of O, with amorphous ZrO₂", "note": "In HSE06 these two charges are never the lowest together. In HSE06's charge +5 the passivant has left the vacancy's neighbours, and bonds only to O207 and O164. That charge's energies and levels are those of the open vacancy with the passivant beside it. In HSE06's charge +3 and +2 the passivated vacancy has moved or spread, by the test that the bare one has. Such a charge's energies and levels include that rearrangement. With the passivant: In HSE06 these atoms have left their sites in the clean stack, by up to 4.2 Å: in charge +5, O207 and O209; in charge +4 and +3, N226, O207 and O209; in charge +2, N226 and O209. The energies and levels of such a charge include that rearrangement. With the passivant: In HSE06's charge +5 and +4 the stack has rebonded well beyond the defect, and an atom over 5 Å away has moved by over 1 Å. Its energy and levels include that rearrangement. With the passivant: In HSE06 the far atoms' potential fits the model of charge +5 poorly, so its correction is less sure.", "HSE06": 1.23, "HISS": 1.71, "TASK": 0.5, "r²SCAN": 0.47}], "agreement": {"margin": 0.05, "HISS against HSE06": {"on_each_member's_sign": {"agree": 2, "disagree": 0}, "on_each_pair's_order": {"agree": 1, "disagree": 0}, "mean_difference": 0.495, "mean_absolute_difference_as_percent_of_the_mean_size": 45.8, "mean_absolute_difference_in_changes_between_members_as_percent_of_their_mean_size": 10.0}, "TASK against HSE06": {"on_each_member's_sign": {"agree": 2, "disagree": 0}, "on_each_pair's_order": {"agree": 1, "disagree": 0}, "mean_difference": -0.71, "mean_absolute_difference_as_percent_of_the_mean_size": 65.7, "mean_absolute_difference_in_changes_between_members_as_percent_of_their_mean_size": 13.3}, "r²SCAN against HSE06": {"on_each_member's_sign": {"agree": 2, "disagree": 0}, "on_each_pair's_order": {"agree": 1, "disagree": 0}, "mean_difference": -0.77, "mean_absolute_difference_as_percent_of_the_mean_size": 71.3, "mean_absolute_difference_in_changes_between_members_as_percent_of_their_mean_size": 6.7}}}, {"quantity": "the level +1/0 with the passivant, in eV over the valence edge of the material that each member names", "methods_and_checks": [{"for": ["0%: a vacancy of O, with amorphous HfO₂"], "about": "Plane-wave PAW DFT, with waves that fade out about a cutoff of 510 eV and end at 561, the one k-point (¼, ¼, ¼) and 0.01 eV of Gaussian smearing. The meta-GGA r²SCAN and the screened hybrid HSE06 each relaxed all the atoms, at a fixed lattice. The learned potential PET-MAD proposed the forms. Each defect is in its lowest held charge, and a group such as OH is whole unless a note says otherwise. A layer's band edges are calculated apart, in the same functional on a k-mesh, and lined up by the potential at its inner atoms. They are the bulk material's, and lack a thin layer's confinement, though a monolayer's are those of the lone sheet. A crystal's have r²SCAN's shift from spin–orbit coupling, which nothing else has, and a glass's lie in the tails of its bands. Against 10 measured activation energies of H₂'s reaction with dangling bonds and of the H's loss, with zero-point terms, HSE06 was 0.35 eV off on average (16% of their size). That missed our marks, but beat predicting no change between like cases. The others' mean misses were: HISS 0.36 eV (17%), r²SCAN 0.39 eV (18%). At the Si and Ge of a channel, its barriers counted from H₂ in the gas were on average 0.33 eV too low (21%), and its energies to free an H atom 0.48 eV too high (18%). Some of the measured barriers count from H₂ dissolved in the oxide, which could move that first error by 0.1 eV (6%) either way. Those are all in Si, SiGe, SiC or SiO₂, and no other material's, passivant's or step's energy was checked. r²SCAN's anharmonic X–H stretches were on average 2.6% from 12 measured ones, some of them on free surfaces. That failed our check, as it did no better between like cases than predicting no change. Against 10 measured levels of dangling bonds at Si and SiC under SiO₂, HSE06 was 0.58 eV off on average (28% of the gap). That failed our check, as it did no better between like cases than predicting no change. On Si its +1/0 levels were on average 0.31 eV too low (28%), and its 0/−1 levels 0.13 eV too high (12%). On SiC those of a C adatom over a second-layer C, which may not be the measured centre, were 2.01 eV too high (62%). Against 46 measured levels of main-group defects in bulk crystals, placed in the middle of such stacks' channels, HSE06 gave a value for 43, and was 0.13 eV off on average (7% of the gap). That missed our marks, but beat predicting no change between like cases. Against 24 measured levels of transition metals placed likewise, HSE06 was 0.18 eV off on average (13% of the gap). That passed our check. Against 9 measured levels in insulators, which are less surely assigned, HSE06 gave a value for 7, and was 0.54 eV off on average (8% of the insulator's calculated gap), mostly too low. That missed our marks, but beat predicting no change between like cases. Against 36 measured valence offsets at insulators, HSE06 was 0.73 eV off on average (36% of their size), mostly too low. That missed our marks, but beat predicting no change between like cases. HSE06's isotropic hyperfine couplings were a median of 22% from 9 measured ones. That missed our marks, but beat predicting no change between like cases. For amorphous HfO₂ on amorphous SiO₂, the HSE06 barrier for holes from amorphous HfO₂ into amorphous SiO₂, as a mean over its interfaces, is 0.37 eV (36%) under the median of 2 laboratories' measurements."}, {"for": ["100%: a vacancy of O, with amorphous ZrO₂"], "about": "Plane-wave PAW DFT, with waves that fade out about a cutoff of 510 eV and end at 561, the one k-point (¼, ¼, ¼) and 0.01 eV of Gaussian smearing. The meta-GGA r²SCAN and the screened hybrid HSE06 each relaxed all the atoms, at a fixed lattice. The learned potential PET-MAD proposed the forms. Each defect is in its lowest held charge, and a group such as OH is whole unless a note says otherwise. A layer's band edges are calculated apart, in the same functional on a k-mesh, and lined up by the potential at its inner atoms. They are the bulk material's, and lack a thin layer's confinement, though a monolayer's are those of the lone sheet. A crystal's have r²SCAN's shift from spin–orbit coupling, which nothing else has, and a glass's lie in the tails of its bands. Against 10 measured activation energies of H₂'s reaction with dangling bonds and of the H's loss, with zero-point terms, HSE06 was 0.35 eV off on average (16% of their size). That missed our marks, but beat predicting no change between like cases. The others' mean misses were: HISS 0.36 eV (17%), r²SCAN 0.39 eV (18%). At the Si and Ge of a channel, its barriers counted from H₂ in the gas were on average 0.33 eV too low (21%), and its energies to free an H atom 0.48 eV too high (18%). Some of the measured barriers count from H₂ dissolved in the oxide, which could move that first error by 0.1 eV (6%) either way. Those are all in Si, SiGe, SiC or SiO₂, and no other material's, passivant's or step's energy was checked. r²SCAN's anharmonic X–H stretches were on average 2.6% from 12 measured ones, some of them on free surfaces. That failed our check, as it did no better between like cases than predicting no change. Against 10 measured levels of dangling bonds at Si and SiC under SiO₂, HSE06 was 0.58 eV off on average (28% of the gap). That failed our check, as it did no better between like cases than predicting no change. On Si its +1/0 levels were on average 0.31 eV too low (28%), and its 0/−1 levels 0.13 eV too high (12%). On SiC those of a C adatom over a second-layer C, which may not be the measured centre, were 2.01 eV too high (62%). Against 46 measured levels of main-group defects in bulk crystals, placed in the middle of such stacks' channels, HSE06 gave a value for 43, and was 0.13 eV off on average (7% of the gap). That missed our marks, but beat predicting no change between like cases. Against 24 measured levels of transition metals placed likewise, HSE06 was 0.18 eV off on average (13% of the gap). That passed our check. Against 9 measured levels in insulators, which are less surely assigned, HSE06 gave a value for 7, and was 0.54 eV off on average (8% of the insulator's calculated gap), mostly too low. That missed our marks, but beat predicting no change between like cases. Against 36 measured valence offsets at insulators, HSE06 was 0.73 eV off on average (36% of their size), mostly too low. That missed our marks, but beat predicting no change between like cases. HSE06's isotropic hyperfine couplings were a median of 22% from 9 measured ones. That missed our marks, but beat predicting no change between like cases."}], "members": [{"member": "0%: a vacancy of O, with amorphous HfO₂", "note": "In HSE06 these two charges are never the lowest together. Bare: In charge +2 the atoms ended in different forms in HSE06 and r²SCAN, so part of their difference is one of structure. With the passivant: In HSE06 these atoms have left their sites in the clean stack, by up to 2.1 Å: in charge +5 and +4, N226. The energies and levels of such a charge include that rearrangement. With the passivant: In HSE06 the far atoms' potential fits the model of charge +5 poorly, so its correction is less sure. ", "HSE06": 1.65, "HISS": 2.04, "TASK": 0.86, "r²SCAN": 0.68}, {"member": "100%: a vacancy of O, with amorphous ZrO₂", "note": "In HSE06 these two charges are never the lowest together. In HSE06's charge +5 the passivant has left the vacancy's neighbours, and bonds only to O207 and O164. That charge's energies and levels are those of the open vacancy with the passivant beside it. In HSE06's charge +3 and +2 the passivated vacancy has moved or spread, by the test that the bare one has. Such a charge's energies and levels include that rearrangement. With the passivant: In HSE06 these atoms have left their sites in the clean stack, by up to 4.2 Å: in charge +5, O207 and O209; in charge +4 and +3, N226, O207 and O209; in charge +2, N226 and O209. The energies and levels of such a charge include that rearrangement. With the passivant: In HSE06's charge +5 and +4 the stack has rebonded well beyond the defect, and an atom over 5 Å away has moved by over 1 Å. Its energy and levels include that rearrangement. With the passivant: In HSE06 the far atoms' potential fits the model of charge +5 poorly, so its correction is less sure.", "HSE06": 1.84, "HISS": 2.2, "TASK": 1.03, "r²SCAN": 0.86}], "agreement": {"margin": 0.05, "HISS against HSE06": {"on_each_member's_sign": {"agree": 2, "disagree": 0}, "on_each_pair's_order": {"agree": 1, "disagree": 0}, "mean_difference": 0.375, "mean_absolute_difference_as_percent_of_the_mean_size": 21.5, "mean_absolute_difference_in_changes_between_members_as_percent_of_their_mean_size": 15.8}, "TASK against HSE06": {"on_each_member's_sign": {"agree": 2, "disagree": 0}, "on_each_pair's_order": {"agree": 1, "disagree": 0}, "mean_difference": -0.8, "mean_absolute_difference_as_percent_of_the_mean_size": 45.8, "mean_absolute_difference_in_changes_between_members_as_percent_of_their_mean_size": 10.5}, "r²SCAN against HSE06": {"on_each_member's_sign": {"agree": 2, "disagree": 0}, "on_each_pair's_order": {"agree": 1, "disagree": 0}, "mean_difference": -0.975, "mean_absolute_difference_as_percent_of_the_mean_size": 55.9, "mean_absolute_difference_in_changes_between_members_as_percent_of_their_mean_size": 5.3}}}, {"quantity": "the level +1/−1 with the passivant, in eV over the valence edge of the material that each member names", "methods_and_checks": [{"for": ["0%: a vacancy of O, with amorphous HfO₂"], "about": "Plane-wave PAW DFT, with waves that fade out about a cutoff of 510 eV and end at 561, the one k-point (¼, ¼, ¼) and 0.01 eV of Gaussian smearing. The meta-GGA r²SCAN and the screened hybrid HSE06 each relaxed all the atoms, at a fixed lattice. The learned potential PET-MAD proposed the forms. Each defect is in its lowest held charge, and a group such as OH is whole unless a note says otherwise. A layer's band edges are calculated apart, in the same functional on a k-mesh, and lined up by the potential at its inner atoms. They are the bulk material's, and lack a thin layer's confinement, though a monolayer's are those of the lone sheet. A crystal's have r²SCAN's shift from spin–orbit coupling, which nothing else has, and a glass's lie in the tails of its bands. Against 10 measured activation energies of H₂'s reaction with dangling bonds and of the H's loss, with zero-point terms, HSE06 was 0.35 eV off on average (16% of their size). That missed our marks, but beat predicting no change between like cases. The others' mean misses were: HISS 0.36 eV (17%), r²SCAN 0.39 eV (18%). At the Si and Ge of a channel, its barriers counted from H₂ in the gas were on average 0.33 eV too low (21%), and its energies to free an H atom 0.48 eV too high (18%). Some of the measured barriers count from H₂ dissolved in the oxide, which could move that first error by 0.1 eV (6%) either way. Those are all in Si, SiGe, SiC or SiO₂, and no other material's, passivant's or step's energy was checked. r²SCAN's anharmonic X–H stretches were on average 2.6% from 12 measured ones, some of them on free surfaces. That failed our check, as it did no better between like cases than predicting no change. Against 10 measured levels of dangling bonds at Si and SiC under SiO₂, HSE06 was 0.58 eV off on average (28% of the gap). That failed our check, as it did no better between like cases than predicting no change. On Si its +1/0 levels were on average 0.31 eV too low (28%), and its 0/−1 levels 0.13 eV too high (12%). On SiC those of a C adatom over a second-layer C, which may not be the measured centre, were 2.01 eV too high (62%). Against 46 measured levels of main-group defects in bulk crystals, placed in the middle of such stacks' channels, HSE06 gave a value for 43, and was 0.13 eV off on average (7% of the gap). That missed our marks, but beat predicting no change between like cases. Against 24 measured levels of transition metals placed likewise, HSE06 was 0.18 eV off on average (13% of the gap). That passed our check. Against 9 measured levels in insulators, which are less surely assigned, HSE06 gave a value for 7, and was 0.54 eV off on average (8% of the insulator's calculated gap), mostly too low. That missed our marks, but beat predicting no change between like cases. Against 36 measured valence offsets at insulators, HSE06 was 0.73 eV off on average (36% of their size), mostly too low. That missed our marks, but beat predicting no change between like cases. HSE06's isotropic hyperfine couplings were a median of 22% from 9 measured ones. That missed our marks, but beat predicting no change between like cases. For amorphous HfO₂ on amorphous SiO₂, the HSE06 barrier for holes from amorphous HfO₂ into amorphous SiO₂, as a mean over its interfaces, is 0.37 eV (36%) under the median of 2 laboratories' measurements."}, {"for": ["100%: a vacancy of O, with amorphous ZrO₂"], "about": "Plane-wave PAW DFT, with waves that fade out about a cutoff of 510 eV and end at 561, the one k-point (¼, ¼, ¼) and 0.01 eV of Gaussian smearing. The meta-GGA r²SCAN and the screened hybrid HSE06 each relaxed all the atoms, at a fixed lattice. The learned potential PET-MAD proposed the forms. Each defect is in its lowest held charge, and a group such as OH is whole unless a note says otherwise. A layer's band edges are calculated apart, in the same functional on a k-mesh, and lined up by the potential at its inner atoms. They are the bulk material's, and lack a thin layer's confinement, though a monolayer's are those of the lone sheet. A crystal's have r²SCAN's shift from spin–orbit coupling, which nothing else has, and a glass's lie in the tails of its bands. Against 10 measured activation energies of H₂'s reaction with dangling bonds and of the H's loss, with zero-point terms, HSE06 was 0.35 eV off on average (16% of their size). That missed our marks, but beat predicting no change between like cases. The others' mean misses were: HISS 0.36 eV (17%), r²SCAN 0.39 eV (18%). At the Si and Ge of a channel, its barriers counted from H₂ in the gas were on average 0.33 eV too low (21%), and its energies to free an H atom 0.48 eV too high (18%). Some of the measured barriers count from H₂ dissolved in the oxide, which could move that first error by 0.1 eV (6%) either way. Those are all in Si, SiGe, SiC or SiO₂, and no other material's, passivant's or step's energy was checked. r²SCAN's anharmonic X–H stretches were on average 2.6% from 12 measured ones, some of them on free surfaces. That failed our check, as it did no better between like cases than predicting no change. Against 10 measured levels of dangling bonds at Si and SiC under SiO₂, HSE06 was 0.58 eV off on average (28% of the gap). That failed our check, as it did no better between like cases than predicting no change. On Si its +1/0 levels were on average 0.31 eV too low (28%), and its 0/−1 levels 0.13 eV too high (12%). On SiC those of a C adatom over a second-layer C, which may not be the measured centre, were 2.01 eV too high (62%). Against 46 measured levels of main-group defects in bulk crystals, placed in the middle of such stacks' channels, HSE06 gave a value for 43, and was 0.13 eV off on average (7% of the gap). That missed our marks, but beat predicting no change between like cases. Against 24 measured levels of transition metals placed likewise, HSE06 was 0.18 eV off on average (13% of the gap). That passed our check. Against 9 measured levels in insulators, which are less surely assigned, HSE06 gave a value for 7, and was 0.54 eV off on average (8% of the insulator's calculated gap), mostly too low. That missed our marks, but beat predicting no change between like cases. Against 36 measured valence offsets at insulators, HSE06 was 0.73 eV off on average (36% of their size), mostly too low. That missed our marks, but beat predicting no change between like cases. HSE06's isotropic hyperfine couplings were a median of 22% from 9 measured ones. That missed our marks, but beat predicting no change between like cases."}], "members": [{"member": "0%: a vacancy of O, with amorphous HfO₂", "note": "Bare: In charge +2 the atoms ended in different forms in HSE06 and r²SCAN, so part of their difference is one of structure. With the passivant: In HSE06 these atoms have left their sites in the clean stack, by up to 2.1 Å: in charge +5 and +4, N226. The energies and levels of such a charge include that rearrangement. With the passivant: In HSE06 the far atoms' potential fits the model of charge +5 poorly, so its correction is less sure. ", "HSE06": 1.64, "HISS": 2.15, "TASK": 0.9, "r²SCAN": 0.78}, {"member": "100%: a vacancy of O, with amorphous ZrO₂", "note": "In HSE06's charge +5 the passivant has left the vacancy's neighbours, and bonds only to O207 and O164. That charge's energies and levels are those of the open vacancy with the passivant beside it. In HSE06's charge +3 and +2 the passivated vacancy has moved or spread, by the test that the bare one has. Such a charge's energies and levels include that rearrangement. With the passivant: In HSE06 these atoms have left their sites in the clean stack, by up to 4.2 Å: in charge +5, O207 and O209; in charge +4 and +3, N226, O207 and O209; in charge +2, N226 and O209. The energies and levels of such a charge include that rearrangement. With the passivant: In HSE06's charge +5 and +4 the stack has rebonded well beyond the defect, and an atom over 5 Å away has moved by over 1 Å. Its energy and levels include that rearrangement. With the passivant: In HSE06 the far atoms' potential fits the model of charge +5 poorly, so its correction is less sure.", "HSE06": 1.77, "HISS": 2.27, "TASK": 1.02, "r²SCAN": 0.92}], "agreement": {"margin": 0.05, "HISS against HSE06": {"on_each_member's_sign": {"agree": 2, "disagree": 0}, "on_each_pair's_order": {"agree": 1, "disagree": 0}, "mean_difference": 0.505, "mean_absolute_difference_as_percent_of_the_mean_size": 29.6, "mean_absolute_difference_in_changes_between_members_as_percent_of_their_mean_size": 7.7}, "TASK against HSE06": {"on_each_member's_sign": {"agree": 2, "disagree": 0}, "on_each_pair's_order": {"agree": 1, "disagree": 0}, "mean_difference": -0.745, "mean_absolute_difference_as_percent_of_the_mean_size": 43.7, "mean_absolute_difference_in_changes_between_members_as_percent_of_their_mean_size": 7.7}, "r²SCAN against HSE06": {"on_each_member's_sign": {"agree": 2, "disagree": 0}, "on_each_pair's_order": {"agree": 1, "disagree": 0}, "mean_difference": -0.855, "mean_absolute_difference_as_percent_of_the_mean_size": 50.1, "mean_absolute_difference_in_changes_between_members_as_percent_of_their_mean_size": 7.7}}}, {"quantity": "the level 0/−1 with the passivant, in eV over the valence edge of the material that each member names", "methods_and_checks": [{"for": ["0%: a vacancy of O, with amorphous HfO₂"], "about": "Plane-wave PAW DFT, with waves that fade out about a cutoff of 510 eV and end at 561, the one k-point (¼, ¼, ¼) and 0.01 eV of Gaussian smearing. The meta-GGA r²SCAN and the screened hybrid HSE06 each relaxed all the atoms, at a fixed lattice. The learned potential PET-MAD proposed the forms. Each defect is in its lowest held charge, and a group such as OH is whole unless a note says otherwise. A layer's band edges are calculated apart, in the same functional on a k-mesh, and lined up by the potential at its inner atoms. They are the bulk material's, and lack a thin layer's confinement, though a monolayer's are those of the lone sheet. A crystal's have r²SCAN's shift from spin–orbit coupling, which nothing else has, and a glass's lie in the tails of its bands. Against 10 measured activation energies of H₂'s reaction with dangling bonds and of the H's loss, with zero-point terms, HSE06 was 0.35 eV off on average (16% of their size). That missed our marks, but beat predicting no change between like cases. The others' mean misses were: HISS 0.36 eV (17%), r²SCAN 0.39 eV (18%). At the Si and Ge of a channel, its barriers counted from H₂ in the gas were on average 0.33 eV too low (21%), and its energies to free an H atom 0.48 eV too high (18%). Some of the measured barriers count from H₂ dissolved in the oxide, which could move that first error by 0.1 eV (6%) either way. Those are all in Si, SiGe, SiC or SiO₂, and no other material's, passivant's or step's energy was checked. r²SCAN's anharmonic X–H stretches were on average 2.6% from 12 measured ones, some of them on free surfaces. That failed our check, as it did no better between like cases than predicting no change. Against 10 measured levels of dangling bonds at Si and SiC under SiO₂, HSE06 was 0.58 eV off on average (28% of the gap). That failed our check, as it did no better between like cases than predicting no change. On Si its +1/0 levels were on average 0.31 eV too low (28%), and its 0/−1 levels 0.13 eV too high (12%). On SiC those of a C adatom over a second-layer C, which may not be the measured centre, were 2.01 eV too high (62%). Against 46 measured levels of main-group defects in bulk crystals, placed in the middle of such stacks' channels, HSE06 gave a value for 43, and was 0.13 eV off on average (7% of the gap). That missed our marks, but beat predicting no change between like cases. Against 24 measured levels of transition metals placed likewise, HSE06 was 0.18 eV off on average (13% of the gap). That passed our check. Against 9 measured levels in insulators, which are less surely assigned, HSE06 gave a value for 7, and was 0.54 eV off on average (8% of the insulator's calculated gap), mostly too low. That missed our marks, but beat predicting no change between like cases. Against 36 measured valence offsets at insulators, HSE06 was 0.73 eV off on average (36% of their size), mostly too low. That missed our marks, but beat predicting no change between like cases. HSE06's isotropic hyperfine couplings were a median of 22% from 9 measured ones. That missed our marks, but beat predicting no change between like cases. For amorphous HfO₂ on amorphous SiO₂, the HSE06 barrier for holes from amorphous HfO₂ into amorphous SiO₂, as a mean over its interfaces, is 0.37 eV (36%) under the median of 2 laboratories' measurements."}, {"for": ["100%: a vacancy of O, with amorphous ZrO₂"], "about": "Plane-wave PAW DFT, with waves that fade out about a cutoff of 510 eV and end at 561, the one k-point (¼, ¼, ¼) and 0.01 eV of Gaussian smearing. The meta-GGA r²SCAN and the screened hybrid HSE06 each relaxed all the atoms, at a fixed lattice. The learned potential PET-MAD proposed the forms. Each defect is in its lowest held charge, and a group such as OH is whole unless a note says otherwise. A layer's band edges are calculated apart, in the same functional on a k-mesh, and lined up by the potential at its inner atoms. They are the bulk material's, and lack a thin layer's confinement, though a monolayer's are those of the lone sheet. A crystal's have r²SCAN's shift from spin–orbit coupling, which nothing else has, and a glass's lie in the tails of its bands. Against 10 measured activation energies of H₂'s reaction with dangling bonds and of the H's loss, with zero-point terms, HSE06 was 0.35 eV off on average (16% of their size). That missed our marks, but beat predicting no change between like cases. The others' mean misses were: HISS 0.36 eV (17%), r²SCAN 0.39 eV (18%). At the Si and Ge of a channel, its barriers counted from H₂ in the gas were on average 0.33 eV too low (21%), and its energies to free an H atom 0.48 eV too high (18%). Some of the measured barriers count from H₂ dissolved in the oxide, which could move that first error by 0.1 eV (6%) either way. Those are all in Si, SiGe, SiC or SiO₂, and no other material's, passivant's or step's energy was checked. r²SCAN's anharmonic X–H stretches were on average 2.6% from 12 measured ones, some of them on free surfaces. That failed our check, as it did no better between like cases than predicting no change. Against 10 measured levels of dangling bonds at Si and SiC under SiO₂, HSE06 was 0.58 eV off on average (28% of the gap). That failed our check, as it did no better between like cases than predicting no change. On Si its +1/0 levels were on average 0.31 eV too low (28%), and its 0/−1 levels 0.13 eV too high (12%). On SiC those of a C adatom over a second-layer C, which may not be the measured centre, were 2.01 eV too high (62%). Against 46 measured levels of main-group defects in bulk crystals, placed in the middle of such stacks' channels, HSE06 gave a value for 43, and was 0.13 eV off on average (7% of the gap). That missed our marks, but beat predicting no change between like cases. Against 24 measured levels of transition metals placed likewise, HSE06 was 0.18 eV off on average (13% of the gap). That passed our check. Against 9 measured levels in insulators, which are less surely assigned, HSE06 gave a value for 7, and was 0.54 eV off on average (8% of the insulator's calculated gap), mostly too low. That missed our marks, but beat predicting no change between like cases. Against 36 measured valence offsets at insulators, HSE06 was 0.73 eV off on average (36% of their size), mostly too low. That missed our marks, but beat predicting no change between like cases. HSE06's isotropic hyperfine couplings were a median of 22% from 9 measured ones. That missed our marks, but beat predicting no change between like cases."}], "members": [{"member": "0%: a vacancy of O, with amorphous HfO₂", "note": "In HSE06 these two charges are never the lowest together. Bare: In charge +2 the atoms ended in different forms in HSE06 and r²SCAN, so part of their difference is one of structure. With the passivant: In HSE06 these atoms have left their sites in the clean stack, by up to 2.1 Å: in charge +5 and +4, N226. The energies and levels of such a charge include that rearrangement. With the passivant: In HSE06 the far atoms' potential fits the model of charge +5 poorly, so its correction is less sure. ", "HSE06": 1.62, "HISS": 2.27, "TASK": 0.93, "r²SCAN": 0.88}, {"member": "100%: a vacancy of O, with amorphous ZrO₂", "note": "In HSE06 these two charges are never the lowest together. In HSE06's charge +5 the passivant has left the vacancy's neighbours, and bonds only to O207 and O164. That charge's energies and levels are those of the open vacancy with the passivant beside it. In HSE06's charge +3 and +2 the passivated vacancy has moved or spread, by the test that the bare one has. Such a charge's energies and levels include that rearrangement. With the passivant: In HSE06 these atoms have left their sites in the clean stack, by up to 4.2 Å: in charge +5, O207 and O209; in charge +4 and +3, N226, O207 and O209; in charge +2, N226 and O209. The energies and levels of such a charge include that rearrangement. With the passivant: In HSE06's charge +5 and +4 the stack has rebonded well beyond the defect, and an atom over 5 Å away has moved by over 1 Å. Its energy and levels include that rearrangement. With the passivant: In HSE06 the far atoms' potential fits the model of charge +5 poorly, so its correction is less sure.", "HSE06": 1.69, "HISS": 2.35, "TASK": 1.02, "r²SCAN": 0.98}], "agreement": {"margin": 0.05, "HISS against HSE06": {"on_each_member's_sign": {"agree": 2, "disagree": 0}, "on_each_pair's_order": {"agree": 1, "disagree": 0}, "mean_difference": 0.655, "mean_absolute_difference_as_percent_of_the_mean_size": 39.6, "mean_absolute_difference_in_changes_between_members_as_percent_of_their_mean_size": 14.3}, "TASK against HSE06": {"on_each_member's_sign": {"agree": 2, "disagree": 0}, "on_each_pair's_order": {"agree": 1, "disagree": 0}, "mean_difference": -0.68, "mean_absolute_difference_as_percent_of_the_mean_size": 41.1, "mean_absolute_difference_in_changes_between_members_as_percent_of_their_mean_size": 28.6}, "r²SCAN against HSE06": {"on_each_member's_sign": {"agree": 2, "disagree": 0}, "on_each_pair's_order": {"agree": 1, "disagree": 0}, "mean_difference": -0.725, "mean_absolute_difference_as_percent_of_the_mean_size": 43.8, "mean_absolute_difference_in_changes_between_members_as_percent_of_their_mean_size": 42.9}}}]}